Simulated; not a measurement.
{"formula": "K2SrInCl5", "space_group": "Cmc2_1", "property": "relaxed structure and formation energy", "method": {"name": "r²SCAN+rVV10", "program": "dft"}, "notes": ["The hull is built from a list of measured and predicted phases of these elements, in the same method. Most of those were relaxed by a learned potential and then loosely by DFT, which in a few left the potential's cell as it was.", "A label such as K1 counts that element's sites, in the structure's order.", "The formation energy is relative to bcc K, fcc Sr (ferromagnetic in r²SCAN+rVV10, unlike the real metal; the moments lower that metal by about 8 meV per Sr atom), fcc In and Cl₂ molecules.", "Our list of phases has no other structure of this formula, so none was compared.", "The gap of a halide in r²SCAN+rVV10 is typically 25 to 35% too narrow, by our tests."], "values": {"formation_energy_eV_per_atom": -2.139, "energy_above_hull_meV_per_atom": 100, "cohesive_energy_eV_per_atom": 3.58, "band_gap_eV": 2.95, "gap_is_direct": true, "least_direct_gap_eV": 2.95, "density_g_per_cm3": 2.51, "volume_Å3_per_atom": 33.64, "magnetic_order": "none", "dimensions_of_bonding": 3, "is_polar": true, "nearest_neighbours_Å": {"In–Cl": 2.81, "Sr–Cl": 2.84, "K–Cl": 3.02}, "neighbours": {"K1 and K2": "6 Cl at 3.02 to 3.27 Å", "Sr": "6 Cl at 2.84 to 2.95 Å [SrCl₆ octahedron, angles 85 to 97°]", "In": "4 Cl (1 at 2.81, 2 at 3.06 and 1 at 3.16 Å) [InCl₄, all to one side, with angles of 83, 88, 90 and 135°; 1 more Cl at 3.45 Å]", "Cl1": "1 Sr at 2.88 Å, 2 In at 3.06 Å and 2 K at 3.19 Å", "Cl2": "2 Sr at 2.95 Å (92° apart) and 3 K (1 at 3.25 and 2 at 3.27 Å)", "Cl3": "2 Sr at 2.85 Å and 1 K at 3.02 Å", "Cl4": "1 In at 2.81 Å, 1 Sr at 2.84 Å and 2 K at 3.09 Å", "Cl5": "4 K (2 at 3.04 and 2 at 3.08 Å) and 1 In at 3.16 Å"}, "shortest_distances_of_other_pairs_Å": {"K–K": 3.88, "K–Sr": 3.98}, "lowest_mixture_of_other_formulas": [{"formula": "KSr2Cl5", "space_group": "P2_1/c", "share_of_atoms": 0.444, "formation_energy_eV_per_atom": -2.785, "structure_is_from": "the Materials Project"}, {"formula": "K3InCl6", "space_group": "P2_1/c", "share_of_atoms": 0.37, "formation_energy_eV_per_atom": -2.017, "structure_is_from": "the Materials Project"}, {"formula": "KCl", "space_group": "Fm-3m", "share_of_atoms": 0.111, "formation_energy_eV_per_atom": -2.288, "structure_is_from": "the Materials Project"}, {"formula": "In", "share_of_atoms": 0.074}], "energy_above_that_mixture_meV_per_atom": 100}, "structure": {"cell": {"a": 4.255, "b": 17.814, "c": 15.979}, "sites": [["K", "4a", 0, 0.0419, 0], ["K", "4a", 0, 0.1636, 0.4191], ["Sr", "4a", 0, 0.2678, 0.6392], ["In", "4a", 0, 0.4425, 0.2348], ["Cl", "4a", 0, 0.1083, 0.6091], ["Cl", "4a", 0, 0.2242, 0.0116], ["Cl", "4a", 0, 0.2497, 0.2561], ["Cl", "4a", 0, 0.4272, 0.6355], ["Cl", "4a", 0, 0.4568, 0.8974]], "relaxed_in": "r²SCAN+rVV10", "before_relaxation": {"source": "a calculated one from the Alexandria database", "space_group": "Cmc2_1", "cell": {"a": 4.382, "b": 18.166, "c": 16.33}, "sites": [["K", "4a", 0, 0.0471, 0], ["K", "4a", 0, 0.1573, 0.4123], ["Sr", "4a", 0, 0.2621, 0.6364], ["In", "4a", 0, 0.4469, 0.2273], ["Cl", "4a", 0, 0.1049, 0.6059], ["Cl", "4a", 0, 0.231, 0.0119], ["Cl", "4a", 0, 0.2517, 0.2518], ["Cl", "4a", 0, 0.4194, 0.631], ["Cl", "4a", 0, 0.4646, 0.8951]]}}, "notes_on_the_results": {"notes": ["DFT reaches this structure both by itself and after a learned potential has taken the relaxation's first steps. No distortion of lower symmetry was looked for, except any that an order of spins or orbitals brings, so the crystal may be unstable against one.", "Through its 6 Cl, Sr shares edges with 2 Sr, and corners with 3 In. Through its 4 Cl, In shares corners with 3 Sr and 2 In (In–Cl–In 88°). That count leaves out K.", "No moments survive from a start with parallel spins.", "The band gap is direct, at the zone-boundary point k = (0.5, 0.5, 0). Here k is in the reciprocal axes of the conventional cell."], "on_the_method": {"known_error": "On compounds with a large volume per atom in our tests, it missed measured formation enthalpies by 0.06 eV per atom and volumes by 1.7% on average. Its competing phases and elements may have used any of our builds. Put on one zero, their energies agreed within 0.13 meV per atom in nine of ten, but about one magnetic run in fifty ended in another state."}}, "run_times": {"relaxation_and_ground_state": ["The learned potential PET-MAD, first guess at the structure, which DFT may not use (18 atoms): 12 s on 4 vCPUs (AMD EPYC).", "r²SCAN+rVV10 single point, 2 runs (18 atoms, 20 k-points, spin-polarised): 38 to 39 s each on 4 vCPUs (Intel Xeon).", "r²SCAN+rVV10 single point (18 atoms, 80 k-points): 24 s on 16 vCPUs (Intel Xeon).", "r²SCAN+rVV10 relaxation, 2 runs (18 atoms): 15 s (12 k-points, 5 steps) and 28 s (20 k-points, 8 steps) on 16 vCPUs (Intel Xeon).", "r²SCAN+rVV10 single point with band energies, 2 runs (18 atoms, 20 k-points): 17 s (bands at 13 k-points) and 33 s (bands at 29 k-points) on 16 vCPUs (Intel Xeon).", "Together these used 37 vCPU-minutes."]}}